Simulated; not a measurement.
{"material": "amorphous Si₀.₆Y₀.₄O₁.₈ on monolayer MoSe₂", "family": "amorphous insulators on monolayer channels", "design": {"channel": "MoSe2", "host": "Si", "guest": "Y", "share": 0.4, "nitrogen": 0}, "what": "one periodic stack of amorphous Si₀.₆Y₀.₄O₁.₈ and monolayer MoSe₂, with two interfaces", "formula": "Mo12Y18H8O85Se24Si27", "method": "A stack is periodic, with one perfect trigonal prismatic sheet of 12 formula units between the two faces of a film of the insulator. The film was melted and quenched alone by the learned potential PET-MAD, with every mass set to 25 u, and four hydrogens on each face, which extra anions balance (two H₂O in an oxide). Restraints kept it within 21 Å, the anions apart, and each hydrogen on an anion near its face. That potential, with D3's dispersion, laid the sheet on the film and set the stack's height. Then r²SCAN+rVV10 relaxed its atoms for up to about eight steps at Γ, and r²SCAN at one other k-point lined up the sheet and the film's middle by the potentials at their atoms. The insulator's edges are medians over 6 cells of the glass alone, which PET-MAD quenched and r²SCAN relaxed. They are from PBE0 with 1/ε∞ of exact exchange, in one snapshot of PET-MAD's zero-point and 300 K vibrations. The sheet is cut from the 2H crystal, as r²SCAN+rVV10 relaxes that. Its edges are the free sheet's in HSE06, each moved as spin–orbit coupling moves r²SCAN's. The code is our DFT code, but for the crystal, the spin–orbit shifts and the glass's ε∞, which are VASP's.", "check_against_measurements": {"summary": "This method failed its check, against 20 barriers for holes by photoemission on MoS₂ and WS₂ of one or more layers. A change of insulator was 1.31 eV off (root mean square), where 0.5 was allowed and predicting no change gives 1.28. The values were 1.0 eV off, and the worst, one each of TiO₂ and ZnO, 2.5 eV. Three changes of channel on silica were 0.95 eV off, against 0.57. Six conduction edges by internal photoemission were from 0.4 eV too low to 1.4 eV too high. These figures are from before hydrogen was tethered to the anions in the melt. The channel's gap, which the barrier for electrons subtracts, is unchecked, as are the density, the permittivity and the bonds.", "properties": {}}, "caveats": ["The barriers rest on the dipoles of the film's faces, which the potential and the assumed amount of hydrogen set, and the standard errors leave that out. The potential feels no long-range field, and nothing keeps a film unpolarised. So a stack's barriers are for the film's middle, between faces whose own can differ by 2 eV. An insulator that is grown on a sheet may meet it quite differently, and its screening of the sheet's gap isn't included.", "A stack has a gap if r²SCAN gives it over 0.3 eV at its one k-point. The others are averaged in, and the mean is unsound if they are the majority.", "By our own rule, a cell is partly crystallised if its cations' strongest Bragg peak is over half a perfect crystal's. Glassy ones have 0.15 to 0.4 of it, and some lie between.", "The hybrid's gaps of these glasses can miss those of real films by about 2 eV either way. Silica's is 9.9 eV against a measured 8.9 (Afanas'ev and Stesmans, 2000).", "The quick quench leaves defects in some films, such as molecules of water, or silicon with under four anions."], "this_stack": {"electron_barrier_ev": 2.324, "hole_barrier_ev": 3.489, "r2scan_gap_at_one_k_point_ev": 2.006}, "mean_of_all_stacks": {"electron_barrier_ev": 2.46, "hole_barrier_ev": 3.351, "percent_with_a_gap": 100.0}, "partly_crystallised": false, "strongest_bragg_peak_of_the_cations": 0.176, "closest_pair_across_without_hydrogen": {"atoms": "Se–O", "angstrom": 3.26}, "hydrogens_on_no_anion": 0, "quench_ps": 14.4, "structure_from_learned_potential": {"lattice_angstrom": [[11.46, 0.0, 0.0], [-5.73, 9.924, 0.0], [0.0, 0.0, 28.301]], "sites_fractional": [["Mo", 0.1558, 0.6499, 0.0505], ["Se", 0.8232, 0.3174, 0.993], ["Se", 0.8235, 0.3178, 0.1101], ["Mo", 0.3231, 0.9834, 0.0514], ["Se", 0.9891, 0.6507, 0.9925], ["Se", 0.9905, 0.6505, 0.1095], ["Mo", 0.1576, 0.1502, 0.0516], ["Se", 0.8228, 0.8168, 0.9928], ["Se", 0.8224, 0.8161, 0.11], ["Mo", 0.323, 0.4834, 0.0507], ["Se", 0.9891, 0.1485, 0.9941], ["Se", 0.9897, 0.1504, 0.1098], ["Mo", 0.4885, 0.8156, 0.0508], ["Se", 0.1559, 0.4832, 0.9923], ["Se", 0.1569, 0.4845, 0.1093], ["Mo", 0.4896, 0.3171, 0.0513], ["Se", 0.1565, 0.9835, 0.9929], ["Se", 0.1567, 0.9832, 0.11], ["Mo", 0.656, 0.6503, 0.0512], ["Se", 0.323, 0.3164, 0.9927], ["Se", 0.3235, 0.3179, 0.1096], ["Mo", 0.8221, 0.982, 0.0516], ["Se", 0.4899, 0.6501, 0.9923], ["Se", 0.4884, 0.6494, 0.1093], ["Mo", 0.6564, 0.1514, 0.0517], ["Se", 0.3229, 0.8172, 0.9922], ["Se", 0.3216, 0.8154, 0.1088], ["Mo", 0.8235, 0.4842, 0.0513], ["Se", 0.4902, 0.1504, 0.9929], ["Se", 0.4892, 0.1504, 0.1102], ["Mo", 0.9895, 0.8168, 0.0514], ["Se", 0.6567, 0.4837, 0.9929], ["Se", 0.6562, 0.4838, 0.1096], ["Mo", 0.9898, 0.3176, 0.0513], ["Se", 0.6563, 0.9849, 0.9935], ["Se", 0.6547, 0.9826, 0.1091], ["O", 0.5732, 0.3423, 0.3535], ["O", 0.7856, 0.1105, 0.5741], ["Y", 0.4562, 0.8964, 0.6908], ["Si", 0.8669, 0.1044, 0.4373], ["Y", 0.9205, 0.836, 0.6971], ["Si", 0.6827, 0.1344, 0.2681], ["Y", 0.6865, 0.4559, 0.7425], ["Y", 0.2894, 0.1969, 0.6865], ["O", 0.185, 0.36, 0.5777], ["O", 0.5943, 0.8168, 0.2127], ["O", 0.6295, 0.242, 0.776], ["Si", 0.1853, 0.863, 0.6664], ["Si", 0.4713, 0.1576, 0.7611], ["O", 0.3844, 0.0593, 0.8055], ["Si", 0.0877, 0.8664, 0.4357], ["O", 0.2723, 0.8134, 0.2963], ["Si", 0.721, 0.9314, 0.7636], ["O", 0.0138, 0.4, 0.7242], ["O", 0.6748, 0.8883, 0.8922], ["Y", 0.4655, 0.6338, 0.4157], ["O", 0.4401, 0.0654, 0.715], ["O", 0.278, 0.8884, 0.8757], ["O", 0.4761, 0.9844, 0.436], ["O", 0.539, 0.9978, 0.8567], ["O", 0.1771, 0.1603, 0.3401], ["Y", 0.2277, 0.2913, 0.4054], ["O", 0.8959, 0.4678, 0.6024], ["Y", 0.7975, 0.235, 0.744], ["O", 0.1512, 0.9652, 0.6954], ["Si", 0.364, 0.0527, 0.5924], ["O", 0.6634, 0.0058, 0.7294], ["Y", 0.5177, 0.5882, 0.6447], ["O", 0.1243, 0.2477, 0.6787], ["O", 0.5802, 0.8243, 0.3686], ["O", 0.5603, 0.5599, 0.7309], ["Y", 0.7241, 0.2539, 0.62], ["O", 0.0666, 0.953, 0.4771], ["O", 0.1628, 0.7879, 0.4532], ["Si", 0.2177, 0.5105, 0.5958], ["O", 0.2032, 0.7533, 0.6959], ["O", 0.542, 0.913, 0.5412], ["O", 0.41, 0.3741, 0.6436], ["Si", 0.5473, 0.923, 0.2279], ["O", 0.5154, 0.1773, 0.5855], ["O", 0.9906, 0.6613, 0.5303], ["O", 0.1421, 0.5722, 0.5637], ["Si", 0.642, 0.9769, 0.5854], ["O", 0.2885, 0.9558, 0.5463], ["O", 0.4626, 0.4159, 0.417], ["Y", 0.9889, 0.1596, 0.5996], ["O", 0.6059, 0.7807, 0.7802], ["O", 0.7525, 0.3547, 0.6893], ["O", 0.7584, 0.0271, 0.8112], ["O", 0.5265, 0.5267, 0.5625], ["Si", 0.3903, 0.9408, 0.8339], ["O", 0.0824, 0.0771, 0.5516], ["O", 0.3115, 0.6668, 0.369], ["O", 0.4324, 0.7067, 0.4787], ["O", 0.2162, 0.2179, 0.476], ["O", 0.8641, 0.4708, 0.7854], ["Si", 0.2929, 0.6516, 0.8117], ["Si", 0.0552, 0.3404, 0.6802], ["Y", 0.0501, 0.86, 0.5601], ["O", 0.327, 0.9366, 0.6347], ["O", 0.732, 0.5161, 0.4201], ["O", 0.3928, 0.8646, 0.2145], ["Y", 0.9621, 0.5609, 0.4538], ["Si", 0.9817, 0.5255, 0.5537], ["O", 0.593, 0.0175, 0.6327], ["O", 0.7397, 0.7302, 0.3727], ["O", 0.8249, 0.7972, 0.5536], ["O", 0.0601, 0.2795, 0.8905], ["Si", 0.5818, 0.3819, 0.4096], ["Si", 0.0792, 0.0968, 0.4961], ["O", 0.6631, 0.6801, 0.4597], ["O", 0.9859, 0.1967, 0.4008], ["O", 0.4351, 0.2732, 0.7467], ["O", 0.1362, 0.9414, 0.2937], ["O", 0.3369, 0.6454, 0.8663], ["O", 0.5865, 0.2589, 0.4384], ["O", 0.3716, 0.0885, 0.3372], ["O", 0.7505, 0.1493, 0.4411], ["O", 0.9224, 0.9559, 0.6291], ["O", 0.3594, 0.8128, 0.7995], ["O", 0.9285, 0.7425, 0.4293], ["O", 0.5967, 0.2102, 0.2807], ["Y", 0.4282, 0.8806, 0.3515], ["Y", 0.9855, 0.1885, 0.3235], ["Si", 0.9752, 0.464, 0.8161], ["O", 0.9442, 0.1085, 0.4862], ["O", 0.7907, 0.1558, 0.8878], ["O", 0.1551, 0.3992, 0.3423], ["O", 0.8705, 0.6349, 0.7149], ["Si", 0.5006, 0.6545, 0.7473], ["Si", 0.1801, 0.517, 0.3803], ["O", 0.9492, 0.4356, 0.8746], ["Si", 0.6057, 0.1291, 0.4245], ["Si", 0.7409, 0.8768, 0.3685], ["O", 0.7447, 0.7098, 0.6453], ["O", 0.3576, 0.5871, 0.7766], ["Y", 0.9834, 0.5605, 0.6787], ["Si", 0.2054, 0.0367, 0.3383], ["O", 0.6594, 0.8437, 0.5993], ["Y", 0.3652, 0.8499, 0.4964], ["O", 0.8324, 0.2094, 0.2859], ["O", 0.5739, 0.9702, 0.2857], ["O", 0.1549, 0.9563, 0.3893], ["O", 0.1305, 0.5769, 0.807], ["Si", 0.9307, 0.2834, 0.8696], ["Y", 0.5817, 0.7108, 0.5285], ["Si", 0.7933, 0.8262, 0.6061], ["O", 0.4773, 0.7135, 0.698], ["O", 0.7932, 0.9477, 0.4208], ["O", 0.0479, 0.5216, 0.3951], ["Si", 0.5329, 0.1976, 0.3322], ["O", 0.2484, 0.4783, 0.4251], ["O", 0.9246, 0.4216, 0.5098], ["O", 0.2757, 0.1201, 0.6106], ["O", 0.3735, 0.6201, 0.5998], ["O", 0.9072, 0.2432, 0.6545], ["O", 0.0523, 0.7785, 0.6322], ["O", 0.8364, 0.9751, 0.3289], ["O", 0.9439, 0.3011, 0.811], ["O", 0.6559, 0.0811, 0.2127], ["O", 0.1406, 0.4794, 0.648], ["Si", 0.6861, 0.0136, 0.8617], ["Y", 0.364, 0.3255, 0.5706], ["Si", 0.765, 0.6758, 0.4223], ["O", 0.6, 0.1269, 0.3654], ["O", 0.8503, 0.9321, 0.7433], ["H", 0.6893, 0.8496, 0.2097], ["H", 0.3337, 0.8424, 0.2431], ["H", 0.1744, 0.8812, 0.2886], ["H", 0.2132, 0.7175, 0.2987], ["H", 0.0456, 0.2179, 0.9161], ["H", 0.2752, 0.5692, 0.885], ["H", 0.592, 0.8042, 0.8879], ["H", 0.2247, 0.9315, 0.877]]}, "structure_after_r2scan": {"lattice_angstrom": [[11.46, 0.0, 0.0], [-5.73, 9.924, 0.0], [0.0, 0.0, 28.301]], "sites_fractional": [["Mo", 0.0787, 0.6043, 0.0516], ["Se", 0.7456, 0.2711, 0.9928], ["Se", 0.7456, 0.2709, 0.1102], ["Mo", 0.2459, 0.9368, 0.0514], ["Se", 0.9122, 0.6037, 0.9926], ["Se", 0.912, 0.6041, 0.1103], ["Mo", 0.079, 0.1037, 0.0517], ["Se", 0.7452, 0.7694, 0.9925], ["Se", 0.7457, 0.7703, 0.1099], ["Mo", 0.2455, 0.4369, 0.0517], ["Se", 0.9124, 0.1035, 0.993], ["Se", 0.9112, 0.1029, 0.1102], ["Mo", 0.411, 0.7697, 0.0512], ["Se", 0.079, 0.4383, 0.9933], ["Se", 0.0786, 0.4372, 0.1103], ["Mo", 0.4121, 0.2699, 0.0517], ["Se", 0.0793, 0.9372, 0.9928], ["Se", 0.0791, 0.9367, 0.1101], ["Mo", 0.5787, 0.6036, 0.0515], ["Se", 0.2459, 0.2704, 0.9931], ["Se", 0.2455, 0.2702, 0.1104], ["Mo", 0.7452, 0.9362, 0.051], ["Se", 0.4116, 0.6031, 0.9926], ["Se", 0.4121, 0.6041, 0.1102], ["Mo", 0.5791, 0.1041, 0.0515], ["Se", 0.2447, 0.7698, 0.9925], ["Se", 0.2454, 0.7703, 0.1102], ["Mo", 0.7457, 0.4373, 0.0515], ["Se", 0.4125, 0.1038, 0.9927], ["Se", 0.4125, 0.1031, 0.1104], ["Mo", 0.9121, 0.7702, 0.0513], ["Se", 0.5786, 0.4367, 0.9929], ["Se", 0.5788, 0.4371, 0.1103], ["Mo", 0.9119, 0.2704, 0.0515], ["Se", 0.5779, 0.937, 0.9926], ["Se", 0.5784, 0.9359, 0.1093], ["O", 0.5899, 0.3474, 0.3515], ["O", 0.8096, 0.1251, 0.573], ["Y", 0.4824, 0.9153, 0.6898], ["Si", 0.881, 0.1102, 0.4356], ["Y", 0.9428, 0.8521, 0.6977], ["Si", 0.6939, 0.1354, 0.2673], ["Y", 0.7098, 0.4727, 0.743], ["Y", 0.3089, 0.2124, 0.6879], ["O", 0.2119, 0.3776, 0.5774], ["O", 0.6304, 0.8195, 0.2196], ["O", 0.6524, 0.261, 0.7767], ["Si", 0.2077, 0.8791, 0.6671], ["Si", 0.4939, 0.174, 0.7623], ["O", 0.4085, 0.078, 0.8071], ["Si", 0.1022, 0.8745, 0.4356], ["O", 0.29, 0.817, 0.2941], ["Si", 0.7455, 0.9521, 0.7626], ["O", 0.0361, 0.4131, 0.7237], ["O", 0.7163, 0.9191, 0.8907], ["Y", 0.4784, 0.6395, 0.4166], ["O", 0.4645, 0.0797, 0.7168], ["O", 0.2965, 0.8972, 0.8751], ["O", 0.4914, 0.9908, 0.436], ["O", 0.5599, 0.0113, 0.8578], ["O", 0.1881, 0.1639, 0.3366], ["Y", 0.243, 0.2974, 0.4017], ["O", 0.922, 0.4893, 0.6042], ["Y", 0.8208, 0.2526, 0.7459], ["O", 0.1734, 0.9806, 0.6966], ["Si", 0.3833, 0.07, 0.5929], ["O", 0.691, 0.025, 0.7264], ["Y", 0.5406, 0.6055, 0.6454], ["O", 0.1435, 0.2608, 0.6774], ["O", 0.5921, 0.8256, 0.3681], ["O", 0.5864, 0.5799, 0.7318], ["Y", 0.7484, 0.2737, 0.6203], ["O", 0.0805, 0.9587, 0.4776], ["O", 0.1797, 0.7974, 0.4522], ["Si", 0.2427, 0.5273, 0.5955], ["O", 0.2261, 0.7687, 0.6958], ["O", 0.5643, 0.9281, 0.5402], ["O", 0.4315, 0.3904, 0.6454], ["Si", 0.5712, 0.9189, 0.2289], ["O", 0.5323, 0.1999, 0.586], ["O", 0.0162, 0.6799, 0.5313], ["O", 0.1654, 0.587, 0.5634], ["Si", 0.6649, 0.9939, 0.5842], ["O", 0.3104, 0.9725, 0.5467], ["O", 0.478, 0.4219, 0.4146], ["Y", 0.0133, 0.1761, 0.5987], ["O", 0.6301, 0.8028, 0.7801], ["O", 0.7755, 0.3703, 0.6896], ["O", 0.7787, 0.0529, 0.8088], ["O", 0.5504, 0.5436, 0.5645], ["Si", 0.412, 0.9566, 0.8346], ["O", 0.1039, 0.0931, 0.5498], ["O", 0.3245, 0.6717, 0.3694], ["O", 0.449, 0.716, 0.4795], ["O", 0.2284, 0.2219, 0.4712], ["O", 0.8908, 0.4851, 0.7837], ["Si", 0.319, 0.6712, 0.812], ["Si", 0.0778, 0.3567, 0.6789], ["Y", 0.0714, 0.8775, 0.5612], ["O", 0.3493, 0.9553, 0.6353], ["O", 0.7468, 0.5225, 0.4184], ["O", 0.4171, 0.847, 0.2129], ["Y", 0.9795, 0.5713, 0.4545], ["Si", 0.0055, 0.5441, 0.555], ["O", 0.6139, 0.037, 0.6304], ["O", 0.7562, 0.7371, 0.372], ["O", 0.8462, 0.8122, 0.5542], ["O", 0.0774, 0.2923, 0.8936], ["Si", 0.5974, 0.3882, 0.4074], ["Si", 0.0945, 0.1051, 0.494], ["O", 0.6787, 0.6861, 0.4596], ["O", 0.9992, 0.1997, 0.3986], ["O", 0.4559, 0.2876, 0.7469], ["O", 0.1486, 0.939, 0.2941], ["O", 0.3626, 0.6667, 0.8665], ["O", 0.6008, 0.265, 0.4366], ["O", 0.3835, 0.0939, 0.3371], ["O", 0.7659, 0.1569, 0.4396], ["O", 0.9452, 0.9725, 0.6288], ["O", 0.3837, 0.8316, 0.799], ["O", 0.9433, 0.7496, 0.4292], ["O", 0.6041, 0.208, 0.279], ["Y", 0.4412, 0.883, 0.3506], ["Y", 0.9986, 0.1946, 0.3213], ["Si", 0.0031, 0.4823, 0.8152], ["O", 0.9577, 0.1138, 0.4846], ["O", 0.8103, 0.181, 0.8859], ["O", 0.1673, 0.4044, 0.3422], ["O", 0.8927, 0.6512, 0.7152], ["Si", 0.5258, 0.6739, 0.7478], ["Si", 0.1934, 0.522, 0.3804], ["O", 0.9781, 0.4574, 0.8737], ["Si", 0.6199, 0.1349, 0.4234], ["Si", 0.7535, 0.8814, 0.3674], ["O", 0.7664, 0.7274, 0.6459], ["O", 0.3841, 0.6051, 0.7776], ["Y", 0.0078, 0.5769, 0.6804], ["Si", 0.2171, 0.0406, 0.3372], ["O", 0.6808, 0.8602, 0.5995], ["Y", 0.3823, 0.8599, 0.497], ["O", 0.8427, 0.2145, 0.2861], ["O", 0.588, 0.9722, 0.286], ["O", 0.1667, 0.9671, 0.3895], ["O", 0.1572, 0.5957, 0.8055], ["Si", 0.9551, 0.3037, 0.87], ["Y", 0.6015, 0.7251, 0.5289], ["Si", 0.8147, 0.8428, 0.6064], ["O", 0.5005, 0.7311, 0.6983], ["O", 0.805, 0.9532, 0.4195], ["O", 0.062, 0.5269, 0.3963], ["Si", 0.5451, 0.2005, 0.331], ["O", 0.263, 0.4825, 0.4246], ["O", 0.9432, 0.4376, 0.5119], ["O", 0.2911, 0.1334, 0.6113], ["O", 0.3982, 0.6387, 0.5996], ["O", 0.9325, 0.265, 0.6515], ["O", 0.0745, 0.7958, 0.6329], ["O", 0.8474, 0.9799, 0.3274], ["O", 0.973, 0.3201, 0.8113], ["O", 0.6723, 0.0779, 0.2127], ["O", 0.1672, 0.4971, 0.648], ["Si", 0.7106, 0.0365, 0.8608], ["Y", 0.3911, 0.3408, 0.5728], ["Si", 0.7797, 0.682, 0.4216], ["O", 0.6117, 0.1297, 0.3643], ["O", 0.8756, 0.9508, 0.7442], ["H", 0.7215, 0.8483, 0.2292], ["H", 0.3554, 0.8345, 0.2396], ["H", 0.1924, 0.8841, 0.2882], ["H", 0.2284, 0.7214, 0.2953], ["H", 0.055, 0.2155, 0.9134], ["H", 0.2988, 0.5997, 0.8878], ["H", 0.6384, 0.8303, 0.8882], ["H", 0.2595, 0.9519, 0.8852]]}, "definitions": "The barrier for holes is the channel's valence edge less the insulator's, and that for electrons is the insulator's conduction edge less the channel's. By our own rule, the glass's valence edge passes over one filled level for every 20 anions, which in oxides usually puts it 0.2 to 0.7 eV under the highest, and with nitrogen can put it further. Its conduction edge passes over up to as many empty levels that are spread over fewer than ten atoms.", "run_times": ["r²SCAN and HSE06 on the channel in our DFT code, 2 runs (3 to 12 atoms): 10 to 58 s each on 16 vCPUs (AMD EPYC).", "melt, quench and vibrations of the glass with PET-MAD, 6 runs (112 atoms): 1,840 to 2,457 s each on 4 vCPUs (AMD EPYC).", "r²SCAN relaxation of the glass in our DFT code, 6 runs (112 atoms): 93 to 392 s each on 16 vCPUs (AMD EPYC, Intel Xeon).", "levels of the glass in our DFT code, once with HSE06 and twice with dielectric-dependent PBE0, 6 runs (112 atoms): 180 to 493 s each on 16 vCPUs (AMD EPYC, Intel Xeon).", "melt and quench of the film with PET-MAD, 16 runs (138 atoms): 1,823 to 3,095 s each on 4 vCPUs (AMD EPYC).", "relaxation of the sheet on the film with PET-MAD and D3, 16 runs (174 atoms): 323 to 817 s each on 4 vCPUs (AMD EPYC, Intel Xeon).", "r²SCAN+rVV10 relaxation of the stack in our DFT code, 16 runs (174 atoms): 88 to 236 s each on 16 vCPUs (AMD EPYC, Intel Xeon)."]}